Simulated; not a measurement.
{"material": "amorphous SiO₂/largely crystalline HfO₂ with an oxide layer of 50% Eu and 50% Lu, at 10.9×10¹⁴ cations/cm²", "family": "thinner and thicker dipole layers between amorphous silica and largely crystalline hafnia", "design": {"dopant": "Eu", "codopant": "Lu", "share": 50, "cations": 12}, "added_cations_1e14_per_cm2": {"Eu": 5.44, "Lu": 5.44}, "method": "Learned potentials made this structure. NEP89 quenched the two films, and PET-MAD relaxed them, and then, with every mass set to 25 u, melted the middle of the stack at 5000 K, held it at 3200 K for 4.5 ps, cooled it to 1400 K in 9 ps and then to 100 K, and relaxed it. r²SCAN in VASP at 420 eV (PAW, Γ point, dipole correction) then relaxed it for up to 12 steps, towards 0.12 eV/Å. Atoms tagged 0 stayed where the potentials put them, and those tagged 2 moved as one body. A threshold shift is the vacuum step of a blank, which is the same stack with a layer of HfO₂, less this stack's. The learned potential is poor for open 4f shells, so it melted Y in place of Eu, and only the DFT relaxation tells the two apart. There Eu is trivalent, with its 4f electrons held in the core, so their levels are left out of the gap. Our DFT code has no PAW file of Eu, Gd or Yb with 4f in the core, so VASP calculated these cells. The undoped ones are our DFT code's. The blank's layer has as many cations as this one. What HSE06 adds to the blank is taken from a blank with eight. No cell was tested for whether bonds still join the silica to the hafnia.", "check_against_measurements": "At this dose the method failed its check. With La, Al and Y, mean shifts from the blank were 0.37 V off, where predicting no shift gives 0.29, though the three came out in the measured order. From the stack with no layer, which wasn't the check's zero, they were 0.20 V off. The measured values were interpolated or scaled from other doses, and the other elements and quantities are unchecked at this one. No measured shift was compared for Eu. No measured shift was compared for Lu.", "limits": "There is no silicon channel, gate metal or fixed charge, and the layer was put at the interface by hand. The potentials have no explicit long-range electrostatics. PET-MAD's energies favour large dipoles more than r²SCAN's do, so it probably exaggerates differences between layers. The slab's free faces can set its gap. The melt's height is fixed by an assumed volume for each oxide, which the added thickness mostly repeats.", "note": "This is one small glass. Its step scatters from glass to glass by 0.6 to 1.2 V, depending on the layer, so only the mean of many is a prediction. A state's shares are of its weight inside VASP's PAW spheres, and another division would give other shares.", "zero_of_the_shifts": "The blank only adds HfO₂ to HfO₂, which should shift nothing, yet its vacuum step lies 0.41 ± 0.05 V from that of the stack with no layer, for an unknown cause. So the zero of these shifts is unsure by about that much, and those from the blank were mostly more negative than the measured ones.", "threshold_shift_of_all_cells_V": {"mean": -0.545, "standard_error": 0.083, "cells": 128, "mean_from_the_stack_with_no_layer": -0.135}, "r2SCAN": {"vacuum_step_hafnia_less_silica_eV": 1.209, "slab_gap_eV": 2.212, "highest_filled_state_shares": {"O": 0.94, "Si": 0.0, "Hf": 0.05, "Eu": 0.01, "Lu": 0.0}, "lowest_empty_state_shares": {"O": 0.56, "Si": 0.39, "Hf": 0.0, "Eu": 0.01, "Lu": 0.04}, "threshold_shift_V": -3.079, "largest_force_left_eV_per_angstrom": 0.378, "dopants": {"Eu": {"effective_coordination_number": 5.37, "oxygen_bond_angstrom": 2.307, "share_of_its_oxygens_on_Si": 0.23, "share_of_its_oxygens_on_Hf": 0.73}, "Lu": {"effective_coordination_number": 5.17, "oxygen_bond_angstrom": 2.184, "share_of_its_oxygens_on_Si": 0.42, "share_of_its_oxygens_on_Hf": 0.5}}, "Si_O_Si_bridges": 40, "oxygens_on_one_Si": 16, "O_O_bonds": 0}, "structure_from_the_learned_potentials": {"cell_angstrom": [10.5, 10.5, 30.0], "elements": "O Si Si O Si Si O O O O O O O O Si Si O Si O O Si O Si O O O O O O O O O Si Si Si Si O Si O O O O O O O O O Si Si Si O O Si O Si Si Si O O Si O Si O O O O O O O O Si O O O O Hf O Hf Hf O O Hf O O Hf O O O O O O O O O Hf O O O O Hf Hf O Hf Hf Hf O O Hf O Hf O O Hf Hf Hf O Hf O Hf Hf O Hf O O O O O O O O O O O O Hf O O Hf O O Hf Hf O O Eu O O O O O O O O Eu O Lu O Lu Lu O Eu Lu Eu Lu Eu O O Eu O O O O O Lu", "tags": "001111010100100111101010100001111000001110011111100001000101111000001001212112212111211222221112121212211222212222211212111111122121111222211212111111111111111111111111111111", "positions_angstrom": [[3.792, 8.636, 7.496], [7.759, 6.128, 5.763], [9.38, 0.966, 9.033], [4.29, 9.161, 21.262], [10.454, 8.697, 8.695], [8.678, 0.246, 17.767], [2.529, 9.743, 5.567], [4.257, 5.266, 9.728], [0.84, 8.974, 7.37], [9.623, 7.336, 8.813], [9.82, 1.981, 7.898], [0.315, 0.647, 5.878], [0.867, 8.748, 9.978], [5.934, 2.507, 5.472], [5.158, 8.145, 8.237], [1.214, 8.411, 11.548], [6.348, 0.556, 10.111], [3.169, 1.107, 8.928], [4.896, 9.905, 11.979], [5.305, 6.587, 7.855], [10.424, 0.366, 15.228], [7.894, 6.068, 7.374], [4.666, 5.09, 11.321], [7.062, 10.428, 5.427], [2.638, 2.334, 9.794], [6.581, 5.103, 5.315], [7.075, 1.338, 7.625], [5.059, 8.904, 5.19], [7.426, 7.683, 5.354], [5.018, 8.371, 9.827], [2.865, 8.333, 11.504], [7.534, 10.187, 12.464], [7.509, 4.111, 10.526], [0.003, 4.905, 5.902], [1.467, 10.311, 6.652], [2.9, 5.617, 5.696], [6.392, 8.9, 7.495], [5.436, 4.038, 5.78], [1.612, 4.725, 10.288], [4.406, 6.089, 12.54], [6.745, 3.022, 9.562], [0.161, 3.307, 5.749], [8.515, 2.015, 5.576], [6.327, 4.975, 11.254], [2.39, 9.043, 19.006], [1.496, 0.066, 15.437], [9.315, 1.388, 10.508], [6.244, 0.366, 11.758], [6.11, 1.632, 8.913], [7.073, 1.446, 6.006], [10.377, 5.223, 7.501], [4.625, 1.343, 8.204], [3.629, 8.592, 5.86], [8.658, 5.009, 9.651], [6.535, 8.962, 5.856], [9.963, 1.967, 6.278], [4.356, 5.309, 8.12], [3.294, 10.347, 9.907], [9.2, 5.596, 5.181], [2.352, 3.463, 10.936], [1.292, 3.063, 12.115], [4.002, 9.206, 10.791], [9.349, 9.934, 8.651], [1.372, 5.433, 5.228], [4.016, 4.548, 5.109], [2.956, 5.472, 7.321], [5.168, 4.098, 7.395], [2.117, 0.875, 7.725], [10.304, 1.666, 14.205], [3.246, 7.139, 5.288], [9.157, 5.873, 8.354], [5.909, 1.792, 12.419], [4.172, 7.467, 24.891], [9.821, 0.684, 16.69], [0.674, 10.282, 24.846], [5.878, 5.35, 20.652], [4.478, 1.198, 20.471], [0.674, 3.662, 23.356], [4.174, 8.913, 23.369], [5.957, 6.508, 18.946], [5.926, 5.077, 22.875], [9.396, 5.421, 20.734], [7.676, 9.168, 21.174], [4.095, 6.422, 20.673], [4.173, 3.661, 23.358], [7.624, 9.685, 16.781], [9.512, 1.413, 19.061], [5.926, 10.326, 22.885], [0.673, 5.027, 24.831], [7.671, 10.281, 24.846], [7.676, 5.028, 24.831], [2.424, 5.075, 22.875], [7.594, 6.394, 20.998], [9.512, 9.762, 14.449], [0.646, 2.662, 19.629], [7.671, 2.223, 24.887], [5.97, 0.622, 15.095], [7.671, 7.468, 24.89], [2.245, 1.502, 18.95], [5.923, 6.323, 24.461], [2.398, 5.354, 20.713], [4.172, 2.221, 24.889], [0.674, 8.915, 23.372], [5.735, 0.234, 17.171], [4.115, 2.78, 19.397], [2.424, 2.547, 23.074], [9.424, 7.8, 23.08], [7.674, 8.914, 23.37], [9.422, 10.327, 22.89], [5.887, 10.297, 20.814], [5.923, 7.8, 23.078], [2.423, 10.328, 22.887], [9.423, 6.322, 24.461], [9.422, 1.08, 24.47], [2.423, 6.323, 24.461], [7.552, 1.177, 20.767], [9.429, 0.047, 20.773], [0.674, 2.223, 24.886], [7.801, 2.736, 19.551], [5.923, 1.076, 24.468], [2.245, 5.252, 14.663], [3.825, 6.635, 14.488], [9.16, 9.552, 18.859], [4.618, 1.934, 17.541], [5.781, 9.506, 18.874], [6.247, 3.962, 14.591], [7.721, 3.899, 21.22], [9.422, 2.548, 23.076], [4.178, 10.279, 24.843], [0.444, 9.168, 21.085], [4.174, 5.027, 24.832], [4.119, 3.906, 21.168], [0.707, 6.443, 20.957], [0.727, 3.917, 21.21], [2.048, 5.321, 16.972], [9.424, 5.075, 22.874], [5.922, 2.548, 23.075], [7.672, 3.662, 23.357], [2.424, 7.801, 23.079], [0.566, 6.45, 16.492], [5.323, 2.288, 14.245], [2.423, 1.078, 24.469], [5.97, 3.687, 19.28], [0.674, 7.468, 24.89], [3.502, 9.8, 14.507], [0.53, 7.027, 12.07], [10.16, 4.83, 13.747], [7.382, 1.334, 17.939], [3.748, 6.363, 16.547], [0.567, 1.271, 21.032], [2.183, 6.38, 18.784], [9.467, 3.923, 19.275], [8.395, 7.018, 14.279], [4.048, 7.641, 18.688], [0.742, 9.734, 12.314], [1.422, 3.283, 14.325], [3.941, 10.024, 16.588], [0.002, 4.908, 11.589], [2.604, 1.334, 16.863], [9.368, 6.683, 19.133], [2.452, 10.418, 20.626], [0.332, 6.819, 14.451], [7.602, 7.834, 19.306], [9.629, 0.491, 12.523], [7.905, 5.012, 13.714], [8.482, 3.834, 11.786], [5.168, 8.207, 14.579], [7.383, 8.948, 14.623], [3.38, 1.942, 14.544], [1.66, 3.302, 16.504], [3.824, 3.722, 11.659], [2.381, 7.935, 14.304], [2.399, 3.965, 19.125], [0.64, 7.845, 19.304]]}, "structure_after_r2SCAN": {"cell_angstrom": [10.5, 10.5, 30.0], "elements": "O Si Si O Si Si O O O O O O O O Si Si O Si O O Si O Si O O O O O O O O O Si Si Si Si O Si O O O O O O O O O Si Si Si O O Si O Si Si Si O O Si O Si O O O O O O O O Si O O O O Hf O Hf Hf O O Hf O O Hf O O O O O O O O O Hf O O O O Hf Hf O Hf Hf Hf O O Hf O Hf O O Hf Hf Hf O Hf O Hf Hf O Hf O O O O O O O O O O O O Hf O O Hf O O Hf Hf O O Eu O O O O O O O O Eu O Lu O Lu Lu O Eu Lu Eu Lu Eu O O Eu O O O O O Lu", "tags": "001111010100100111101010100001111000001110011111100001000101111000001001212112212111211222221112121212211222212222211212111111122121111222211212111111111111111111111111111111", "positions_angstrom": [[3.792, 8.636, 7.496], [7.759, 6.128, 5.763], [9.447, 1.012, 9.093], [4.061, 9.105, 20.905], [10.535, 8.637, 8.728], [8.513, 0.263, 17.562], [2.529, 9.743, 5.567], [4.223, 5.252, 9.707], [0.84, 8.974, 7.37], [9.56, 7.367, 8.768], [9.82, 1.981, 7.898], [0.315, 0.647, 5.878], [1.095, 8.414, 9.88], [5.934, 2.507, 5.472], [5.158, 8.145, 8.237], [1.258, 8.278, 11.521], [6.36, 0.525, 10.056], [3.175, 1.084, 8.926], [4.897, 9.921, 11.946], [5.305, 6.587, 7.855], [10.322, 0.259, 15.067], [7.894, 6.068, 7.374], [4.631, 5.049, 11.297], [7.062, 10.428, 5.427], [2.615, 2.303, 9.766], [6.581, 5.103, 5.315], [7.075, 1.338, 7.625], [5.059, 8.904, 5.19], [7.426, 7.683, 5.354], [5.016, 8.351, 9.824], [2.918, 8.322, 11.598], [7.523, 10.157, 12.341], [7.482, 4.116, 10.512], [0.003, 4.905, 5.902], [1.467, 10.311, 6.652], [2.9, 5.617, 5.696], [6.392, 8.9, 7.495], [5.436, 4.038, 5.78], [1.581, 4.692, 10.258], [4.316, 6.043, 12.484], [6.736, 3.024, 9.538], [0.161, 3.307, 5.749], [8.515, 2.015, 5.576], [6.289, 4.977, 11.204], [2.029, 9.139, 18.604], [1.369, -0.079, 15.299], [9.358, 1.517, 10.534], [6.237, 0.382, 11.701], [6.11, 1.634, 8.904], [7.073, 1.446, 6.006], [10.377, 5.223, 7.501], [4.625, 1.343, 8.204], [3.629, 8.592, 5.86], [8.631, 5.002, 9.622], [6.535, 8.962, 5.856], [9.963, 1.967, 6.278], [4.356, 5.309, 8.12], [3.28, 10.304, 9.882], [9.2, 5.596, 5.181], [2.327, 3.43, 10.901], [1.265, 3.012, 12.06], [4.002, 9.187, 10.791], [9.532, 9.952, 8.854], [1.372, 5.433, 5.228], [4.016, 4.548, 5.109], [2.956, 5.472, 7.321], [5.168, 4.098, 7.395], [2.117, 0.875, 7.725], [10.233, 1.559, 14.036], [3.246, 7.139, 5.288], [9.157, 5.873, 8.354], [5.9, 1.819, 12.316], [3.913, 7.411, 24.59], [9.66, 0.649, 16.466], [0.415, 10.225, 24.545], [5.657, 5.311, 20.376], [4.306, 1.194, 20.177], [0.415, 3.606, 23.055], [3.915, 8.857, 23.068], [5.708, 6.438, 18.678], [5.667, 5.02, 22.574], [9.17, 5.389, 20.456], [7.434, 9.146, 20.896], [3.876, 6.368, 20.458], [3.914, 3.605, 23.057], [7.478, 9.652, 16.575], [9.271, 1.4, 18.772], [5.666, 10.27, 22.584], [0.414, 4.971, 24.53], [7.412, 10.225, 24.544], [7.417, 4.972, 24.53], [2.165, 5.019, 22.574], [7.373, 6.344, 20.706], [9.456, 9.647, 14.255], [0.394, 2.657, 19.335], [7.412, 2.167, 24.586], [5.764, 0.539, 14.849], [7.412, 7.412, 24.589], [2.058, 1.57, 18.748], [5.663, 6.267, 24.16], [2.157, 5.351, 20.472], [3.912, 2.165, 24.588], [0.415, 8.859, 23.07], [5.576, 0.198, 16.936], [3.898, 2.776, 19.139], [2.165, 2.491, 22.773], [9.165, 7.744, 22.778], [7.414, 8.858, 23.069], [9.163, 10.271, 22.588], [5.67, 10.286, 20.549], [5.663, 7.744, 22.777], [2.164, 10.272, 22.586], [9.164, 6.266, 24.16], [9.163, 1.024, 24.169], [2.164, 6.267, 24.16], [7.321, 1.142, 20.443], [9.189, 0.022, 20.521], [0.414, 2.167, 24.585], [7.552, 2.721, 19.265], [5.664, 1.02, 24.167], [2.176, 5.105, 14.55], [3.705, 6.494, 14.45], [8.996, 9.542, 18.619], [4.414, 1.835, 17.301], [5.6, 9.519, 18.612], [5.983, 3.908, 14.51], [7.466, 3.856, 20.926], [9.163, 2.492, 22.775], [3.918, 10.223, 24.542], [0.194, 9.141, 20.821], [3.915, 4.971, 24.53], [3.854, 3.852, 20.875], [0.453, 6.425, 20.717], [0.498, 3.899, 20.894], [1.937, 5.164, 16.924], [9.165, 5.019, 22.573], [5.662, 2.492, 22.774], [7.413, 3.606, 23.056], [2.165, 7.745, 22.778], [0.419, 6.208, 16.375], [5.108, 2.238, 14.103], [2.164, 1.022, 24.168], [5.738, 3.656, 18.983], [0.414, 7.411, 24.589], [3.398, 9.699, 14.276], [0.534, 6.926, 12.054], [10.143, 4.703, 13.699], [7.191, 1.345, 17.622], [3.61, 6.215, 16.46], [0.276, 1.284, 20.734], [1.95, 6.42, 18.601], [9.217, 3.891, 18.99], [8.364, 6.889, 14.205], [3.82, 7.714, 18.52], [0.716, 9.678, 12.09], [1.331, 3.177, 14.268], [3.815, 9.903, 16.397], [-0.01, 4.822, 11.602], [2.439, 1.13, 16.749], [9.181, 6.625, 18.842], [2.206, 10.432, 20.354], [0.29, 6.675, 14.407], [7.379, 7.808, 18.991], [9.591, 0.375, 12.414], [7.854, 4.849, 13.804], [8.453, 3.838, 11.762], [5.053, 8.054, 14.455], [7.266, 8.829, 14.474], [3.192, 1.848, 14.357], [1.517, 3.129, 16.38], [3.817, 3.656, 11.6], [2.245, 7.779, 14.244], [2.192, 4.02, 18.806], [0.388, 7.835, 19.074]]}, "run_times": ["melt and quench of 2 cells with the learned potential PET-MAD, 64 runs (174 atoms): 2,977 to 5,186 s each on 4 vCPUs (AMD EPYC, Intel Xeon).", "r²SCAN relaxation in VASP, 128 runs (174 atoms): 2,202 to 7,858 s each on 16 vCPUs (AMD EPYC, Intel Xeon).", "HSE06 single point in VASP, 4 runs (174 atoms): 1,638 to 2,605 s each on 16 vCPUs (AMD EPYC, Intel Xeon)."]}